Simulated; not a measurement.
{"formula": "PdAu14Ga", "space_group": "Amm2", "property": "Mössbauer parameters", "of": {"nucleus": "197Au"}, "method": {"name": "r²SCAN", "program": "dft", "known_error": "Those of linear gold(I) were 11 to 38% too small, and those of square-planar gold(III) up to 1.9 mm/s off, most of all where the measured one is near zero."}, "notes": ["Spin–orbit coupling is left out, which can move the gradients at and beside Au. In our tests it moved some heavy elements' by next to nothing, and Bi's in Bi₂Se₃ by over half."], "caution": "Some of these results are doubtful; see the notes after them.", "values": {"sites": {"Au1": {"isomer_shift_mm_per_s": null, "quadrupole_splitting_mm_per_s": 0.44, "Vzz_1e21_V_per_m2": 4.1, "asymmetry": 0.09, "Vzz_axis": "along a"}, "Au2": {"isomer_shift_mm_per_s": null, "quadrupole_splitting_mm_per_s": 0.34, "Vzz_1e21_V_per_m2": 3.19, "asymmetry": 0.27, "Vzz_axis": "along a"}, "Au3": {"isomer_shift_mm_per_s": null, "quadrupole_splitting_mm_per_s": 0.67, "Vzz_1e21_V_per_m2": 6.34, "asymmetry": 0.05, "Vzz_axis": "along its bonds to Au and Ga"}, "Au4": {"isomer_shift_mm_per_s": null, "quadrupole_splitting_mm_per_s": 0.13, "Vzz_1e21_V_per_m2": 1.19, "asymmetry": 0.04, "Vzz_axis": "at 90° to its shortest bond (to Au)"}, "Au5": {"isomer_shift_mm_per_s": null, "quadrupole_splitting_mm_per_s": 1.21, "Vzz_1e21_V_per_m2": 11.2, "asymmetry": 0.32, "Vzz_axis": "towards a neighbouring Ga"}, "Au6": {"isomer_shift_mm_per_s": null, "quadrupole_splitting_mm_per_s": 0.28, "Vzz_1e21_V_per_m2": 2.52, "asymmetry": 0.45, "Vzz_axis": "along a"}, "Au7": {"isomer_shift_mm_per_s": null, "quadrupole_splitting_mm_per_s": 0.7, "Vzz_1e21_V_per_m2": 6.41, "asymmetry": 0.42, "Vzz_axis": "along its bonds to Au and Ga"}}}, "structure": {"cell": {"a": 9.617, "b": 5.734, "c": 10.012}, "sites": [["Pd", "2a", 0, 0, 0], ["Au", "2b", 0.5, 0, 0.1625], ["Au", "2b", 0.5, 0, 0.6622], ["Au", "4c", 0.2479, 0, 0.3307], ["Au", "4c", 0.2498, 0, 0.8312], ["Au", "4d", 0, 0.2492, 0.252], ["Au", "4e", 0.5, 0.2491, 0.4138], ["Au", "8f", 0.2433, 0.2488, 0.5793], ["Ga", "2a", 0, 0, 0.5014]], "relaxed_in": "r²SCAN", "starting_structure": "a calculated one from the Alexandria database"}, "ground_state": {"method": "r²SCAN", "program": "dft", "energy_above_hull_meV_per_atom": 35, "magnetic_order": "none"}, "notes_on_the_results": {"notes": ["The parameters are for atoms at rest. Velocities are for the γ ray of 77.3 keV. The splitting has the sign of eQVzz, for the ground level's tabulated quadrupole moment Q of +547 mb (Stone, IAEA, INDC(NDS)-0833, 2021). A site's number counts its element's sites in the structure's order.", "At Au1 the isomer shift comes out as −0.50 mm/s.", "At Au1, a coarser mesh of k-points changes the quadrupole splitting by 0.04 mm/s.", "At Au2 the isomer shift comes out as −0.89 mm/s.", "At Au2, a coarser mesh of k-points changes the quadrupole splitting by 0.07 mm/s.", "At Au3 the isomer shift comes out as −0.72 mm/s.", "At Au4 the isomer shift comes out as −0.87 mm/s.", "At Au4, a coarser mesh of k-points changes the quadrupole splitting by 0.03 mm/s.", "At Au5 the isomer shift comes out as −0.19 mm/s.", "At Au6 the isomer shift comes out as −0.84 mm/s.", "At Au6, a coarser mesh of k-points changes the quadrupole splitting by 0.06 mm/s.", "At Au7 the isomer shift comes out as −0.46 mm/s.", "By Löwdin's projections in the DFT code, Au3's d orbitals hold 9.75 electrons, and dxy + dx²−y² − (dxz + dyz)/2 − dz² is +0.01, with z along the axis of Vzz; Au5's d orbitals hold 9.73 electrons, and dxy + dx²−y² − (dxz + dyz)/2 − dz² is +0.04, with z along the axis of Vzz; Au7's d orbitals hold 9.75 electrons, and dxy + dx²−y² − (dxz + dyz)/2 − dz² is +0.02, with z along the axis of Vzz. These counts move charge from anions to cations, so they compare only between sites with like neighbours, and to about 0.03 electron. A positive imbalance makes Vzz more positive, but uneven p orbitals, which aren't counted, often outweigh it.", "The isomer shift is against a source in Pt, from the density at the nucleus by a straight line that is fitted to the measured shifts of 12 sites. It misses those by nearly a fifth of their range, so the shift isn't given as a value."]}, "run_times": {"this_property": ["r²SCAN single point with electric field gradients (16 atoms, 847 k-points): 84 s on 16 vCPUs (Intel Xeon).", "r²SCAN single point with electric field gradients on a coarser k-mesh as a check (16 atoms, 375 k-points): 92 s on 4 vCPUs (Intel Xeon).", "r²SCAN single point (16 atoms, 864 k-points): 2.2 min on 16 vCPUs (Intel Xeon).", "Together these used 65 vCPU-minutes."]}}